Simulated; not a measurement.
{"formula": "ZrSiS", "space_group": "P4/nmm", "property": "sound speeds, the Debye temperature, and rough estimates of the thermal conductivity", "method": {"name": "Christoffel's equation for sound, starting from the crystal as relaxed in LAK", "program": "VASP 6.6.1", "run_in": "LAK", "by_quantity": ["Debye temperature, longitudinal speed of sound, transverse speed of sound: LAK, from the elastic constants"], "in_general": "The elastic constants, from strained cells in the ground state's own method, give the speeds and the Debye temperature. Cahill's model gives the conductivity of a glass, and Slack's formula a rough one for the crystal, with no scattering calculated and the anharmonicity guessed from Poisson's ratio. In our test on 51 measured crystals, with r²SCAN's elastic constants, Slack's was typically off by a factor of 2.6, either way. The ground state's own program gives the stresses. Our own scripts fit the elastic constants to them, and apply the published formulas."}, "structure": {"origin_choice": 2, "cell": {"a": 3.573, "c": 8.263}, "sites": [["Zr", "2c", 0.25, 0.25, 0.2658], ["Si", "2a", 0.75, 0.25, 0], ["S", "2c", 0.25, 0.25, 0.6251]], "relaxed_in": "LAK", "starting_structure": "a measured one from the Crystallography Open Database"}, "values": {"longitudinal_sound_speed_of_a_polycrystal_in_km/s": 7.11, "shear_sound_speed_of_a_polycrystal_in_km/s": 4.3, "Debye_mean_of_the_sound_speeds_in_km/s": 4.71, "highest_sound_speed_in_any_direction_in_km/s": 7.81, "lowest_sound_speed_in_any_direction_in_km/s": 3.57, "acoustic_impedance_of_a_polycrystal_in_MRayl": 33.9, "Debye_temperature_from_the_elastic_constants_in_K": 539, "least_lattice_thermal_conductivity_at_300_K_by_Cahill's_model_in_W/(m_K)": 1.08, "lattice_thermal_conductivity_at_300_K_by_Slack's_formula_in_W/(m_K)": null}, "notes_on_the_results": {"notes": ["Sound, from the elastic constants by VASP's LAK: in a polycrystal 7.11 km/s lengthwise and 4.30 in shear, from a bulk modulus of 123 GPa, a shear modulus of 88.1 GPa and a density of 4.77 g/cm³. Its acoustic impedance is 33.9 MRayl.", "The three waves' speeds in km/s are 7.51, 5.10 and 4.35 along a; 5.71, 4.35 and 4.35 along c. Over all directions they range from 3.57 to 7.81.", "Debye temperature: 539 K, from a mean speed of 4.71 km/s, which is over the single crystal's directions and weights the slowest waves most.", "Cahill's model gives 1.08 W/(m K) at 300 K for the conductivity that its lattice would have as a glass, which is roughly the least that it could have.", "In LAK it is a metal, whose electrons carry and scatter heat, so Slack's estimate is left out."]}, "run_times": {"this_calculation": ["The learned potential PET-OMat, finite-difference Hessian to precondition DFT's relaxation, 4 runs (6 atoms): 10 to 11 s each on 4 vCPUs (AMD EPYC), summing to 41 s.", "VASP, LAK relaxation in a fixed cell for the elastic constants, 2 runs (6 atoms, 2,888 k-points): 6.7 min (3 steps) and 19 min (4 steps) on 32 vCPUs (AMD EPYC).", "VASP, LAK relaxation in a fixed cell for the elastic constants, 2 runs (6 atoms, 2,888 k-points, 4 steps): 12 to 13 min each on 16 vCPUs (AMD EPYC).", "Together these used 21 vCPU-hours."]}}